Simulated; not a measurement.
{"formula": "Rb2NaInAs2", "space_group": "Ibam", "property": "effective masses", "method": {"name": "r²SCAN+rVV10 without spin–orbit coupling or phonons, as the bare bands' conductivity masses, averaged over each edge's carriers at 300 K", "program": "The DFT code and BoltzTraP2 26.3.1", "known_error": "In our tests against HSE06 with spin–orbit coupling, r²SCAN's mean masses were 8% off for the electrons of 12 semiconductors and 13% off for the holes of nine, which were mostly too light."}, "notes": ["A carrier's mass is the harmonic mean over directions.", "The distance to the next band is the least at one k-point, among the states within 0.1 eV of the edge.", "Spin–orbit coupling on its heavy atoms can change the masses markedly.", "Coordinates of k are in the reciprocal axes of the conventional cell."], "caution": "The crystal's structure or ground state is in some doubt; see the notes after the results.", "values": {"electron_mass_mₑ": 0.16, "electron_masses_by_direction_mₑ": {"along c": 0.15, "along a": 0.16, "along b": 0.17}, "electron_density_of_states_mass_mₑ": 0.15, "effective_density_of_conduction_states_at_300_K_per_cm3": 1.5e+18, "conduction_bottom_at": "Γ", "distance_to_the_next_conduction_band_eV": 0.58, "hole_mass_mₑ": 1.1, "hole_masses_by_direction_mₑ": {"along a": 0.52, "along c": 1.5, "along b": 8.1}, "hole_density_of_states_mass_mₑ": 1.7, "effective_density_of_valence_states_at_300_K_per_cm3": 5.7e+19, "valence_top_at": "zone-boundary point k = (0, 1, 0)", "distance_to_the_next_valence_band_eV": 0.07}, "structure": {"cell": {"a": 6.847, "b": 15.726, "c": 6.816}, "sites": [["Rb", "8j", 0.2345, 0.1748, 0], ["Na", "4a", 0, 0, 0.25], ["In", "4b", 0.5, 0, 0.25], ["As", "8j", 0.2178, 0.4034, 0]], "relaxed_in": "r²SCAN+rVV10", "starting_structure": "a calculated one, made by putting other elements into a structure from the Materials Project or the Crystallography Open Database and relaxing it with the learned potential PET-OMat"}, "ground_state": {"method": "r²SCAN+rVV10", "program": "dft", "energy_above_hull_meV_per_atom": 0, "magnetic_order": "none"}, "notes_on_the_results": {"notes": ["The remaining notes are on the crystal's structure and ground state.", "At its size, the gap in r²SCAN+rVV10 is typically 20 to 40% too narrow, by our tests, and can be under half the real one."]}, "run_times": {"this_property": ["r²SCAN+rVV10 single point with band energies, 6 runs (12 atoms, 32 k-points): from 12 s (bands at 32 k-points) to 38 s (bands at 256 k-points) on 16 vCPUs (Intel Xeon), summing to 2.2 min.", "BoltzTraP2, band interpolation and Boltzmann transport (12 atoms, 4 bands, 646 irreducible k-points): 12 s on 4 vCPUs (Intel Xeon).", "Together these used 36 vCPU-minutes."]}}